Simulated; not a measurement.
{"formula": "Rb2PbF6", "space_group": "P-3m1", "property": "Bader charges", "method": {"name": "r²SCAN, with Bader's analysis of the density", "program": "our DFT code", "known_error": "In our tests on over 100 crystals, our DFT code's and VASP's mean charges of an element differed by 0.01 e in the median, and by about 0.3 e at most, in perchlorates, where our DFT code's match a calculation with all the electrons."}, "notes": ["A Bader charge is not an oxidation state: in a salt it's usually smaller, and in an alloy it also counts how the atoms share the space.", "Our own script averages the atoms' charges, and gives any maximum of the density on a bond between two like atoms of a non-metal or metalloid to those atoms.", "The values leave out spin–orbit coupling.", "The remaining notes are on the crystal's structure and ground state.", "The gap of a halide in r²SCAN is typically 25 to 35% too narrow, by our tests."], "caution": "The crystal's structure or ground state is in some doubt; see the notes after the results.", "values": {"mean_charges_e": {"Rb": 0.92, "Pb": 2.47, "F": -0.72}, "mean_basin_volumes_Å3": {"Rb": 24.8, "Pb": 12.9, "F": 15.8}}, "structure": {"cell": {"a": 6.173, "c": 4.767}, "sites": [["Rb", "2d", "1/3", "2/3", 0.2922], ["Pb", "1a", 0, 0, 0], ["F", "6i", 0.1641, 0.8359, 0.7667]], "relaxed_in": "r²SCAN", "starting_structure": "a calculated one, made by putting other elements into a structure from the Materials Project or the Crystallography Open Database and relaxing it with the learned potential PET-OMat"}, "ground_state": {"method": "r²SCAN", "program": "our DFT code", "energy_above_hull_meV_per_atom": 0, "magnetic_order": "none"}, "notes_on_the_results": {"notes": ["The remaining notes are on the crystal's structure and ground state.", "Learned potentials relaxed some other structures of this formula and put them higher, and DFT didn't calculate them, so one may still be lower."]}, "run_times": {"this_property": ["Our DFT code, r²SCAN single point with Bader charges (9 atoms, 252 k-points): 8 s on 4 vCPUs (Intel Xeon)."]}}